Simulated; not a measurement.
{"formula": "MoNiGa", "space_group": "Imma", "property": "optical response and colour of a metal", "method": {"name": "r²SCAN", "program": "dft", "known_error": "In our tests on 21 metals, its reflectance near 633 nm missed the measured one by 4 percentage points in the median, but by 19 to 28 in copper, TiN and AuAl₂, and in an earlier test by 38 in VN."}, "notes": ["The spectrum is that of independent particles, without local fields or spin–orbit coupling. The free electrons' damping isn't calculated, but taken as 0.1 eV. The transitions between bands are smeared by 0.1 eV, and their lifetimes, which would smooth peaks and dips, are left out.", "A reflectance is a flat surface's at normal incidence, and the colour is that of its mirror reflection in daylight. They and ε are means over polarisations. The film is free-standing and has that mean ε, and the sunlight is AM1.5G. The sphere is far smaller than the wavelength, and a value for a range is a mean over photon energy.", "The lowest plasmon is taken as the first energy at which ε₁ rises through zero with an ε₂ under 2, or under 5 if that zero is sharp. The strongest peak of energy loss can lie far higher. Over 8 eV ε₁ often grazes zero, so the plasmon can be many eV wide, and another zero could have counted. Its energy hasn't been tested against measurement."], "values": {"unscreened_plasma_energy_of_free_electrons_eV": 3.54, "least_unscreened_plasma_energy_over_polarisations_eV": 3.28, "polarisation_of_plasmon_and_onset": "along a", "lowest_plasmon_eV": 19.83, "interband_onset_eV": null, "reflectance_percent": {"450 nm": 56, "550 nm": 58, "633 nm": 60, "650 nm": 60}, "permittivity_at_633_nm": {"ε1": -0.3, "ε2": 29}, "interband_ε2": {"0.5 eV": 76, "0.75 eV": 42, "1 eV": 47, "1.25 eV": 38, "1.5 eV": 37, "2 eV": 28, "3 eV": 16, "5 eV": 8.0}, "plasmonic_quality_−ε1/ε2_at_633_nm": 0.01, "colour_CIELAB": {"L*": 81, "a*": 1, "b*": 2, "C*": 2}, "sunlight_absorbed_by_an_opaque_piece_percent": 39, "daylight_through_a_10_nm_film_percent": 17, "width_of_hyperbolic_range_eV": 0.0, "absorption_of_a_small_sphere_in_water_um2_per_um3": {"400 to 700 nm": 12, "700 to 1350 nm": 3.7}, "mean_interband_ε2_from_800_to_2500_nm": 44}, "structure": {"cell": {"a": 4.757, "b": 4.885, "c": 6.685}, "sites": [["Mo", "4e", 0, 0.25, 0.6276], ["Ni", "4c", 0.25, 0.25, 0.25], ["Ga", "4a", 0, 0, 0]], "relaxed_in": "r²SCAN", "starting_structure": "a calculated one from the Alexandria database"}, "ground_state": {"method": "r²SCAN", "program": "dft", "energy_above_hull_meV_per_atom": 45, "magnetic_order": "none"}, "notes_on_the_results": {"notes": ["The free electrons' plasma energy is 3.54 eV (4.0 along a, 3.3 along b and 3.3 along c). The plasmon is given for light polarised along a, where the crystal conducts best. That polarisation's ε₁ first rises through zero at 0.78 eV, but with an ε₂ of 47 that is too damped to count as a plasmon. The lowest zero that is sharp, or has little loss, is the plasmon at 19.83 eV.", "For light polarised along a, the ε₂ of the transitions between bands is already over 1 at 0.3 eV, the lowest energy that is looked at, so no onset is given. A clear window, in which it stays under 1 just above the plasmon, is looked for only where the plasmon lies under 5 eV.", "At 633 nm, by axis, ε is −4.1 + 21i along a, 4.8 + 30i along b and −1.6 + 35i along c. Depending on the polarisation, it reflects 58% along a, 58% along b and 63% along c, a contrast of 5 points.", "The absorption of a small sphere of it in water has no strong, clear peak between 0.5 and 5 eV, but rises to 65 μm² per μm³ by 5 eV. The sphere's plasmon needs ε₁ near −3.5 and a small ε₂.", "From 5.37 eV to 6.52 eV, ε₁ is negative for one polarisation and positive for another, and that is the widest of several such stretches. But to count as hyperbolic it has to be larger in size than ε₂ in both, and no such range is 0.05 eV wide. Within that stretch it comes nearest at 5.72 eV, where ε is −1.9 + 5.9i along a, 1.6 + 6.8i along b and −1.6 + 6.1i along c."]}, "run_times": {"this_property": ["r²SCAN single point with independent-particle optics (6 atoms, 9×9×9 k-mesh, 92 bands, k·p interpolation between the k-points): 1.7 min on 4 vCPUs (AMD EPYC)."]}}